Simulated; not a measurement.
{"formula": "BiVO4", "space_group": "C2", "property": "refractive index and optical absorption", "method": {"name": "r²SCAN with spin–orbit coupling, by independent particles, with the shift that would give HSE06's gap without the coupling, and without excitons, local fields or phonons", "program": "dft", "known_error": "In our tests it missed 15 measured gaps of compounds of Tl, Pb or Bi by 0.4 eV on average, mostly too low, and eight refractive indices were 4% too high."}, "notes": ["Each transition is smeared by 0.1 eV, which limits how well an onset is placed.", "The onsets share the error of HSE06's gap. In our tests on 35 oxides of early transition metals to which it gave over 4 eV, HSE06's gap was always wider than the measured one, mostly an edge of absorption, by 1.0 eV on average.", "The remaining notes are on the crystal's structure and ground state.", "With spin–orbit coupling a gap in r²SCAN is usually too narrow, so it needn't be nearer the real one than the gap without."], "structure": {"cell": {"a": 7.734, "b": 5.485, "c": 5.263, "beta": 123.84}, "sites": [["Bi", "2a", 0, 0, 0], ["V", "2b", 0, 0.4327, 0.5], ["O", "4c", 0.1212, 0.2621, 0.8354], ["O", "4c", 0.193, 0.6101, 0.5433]], "relaxed_in": "r²SCAN", "starting_structure": "a calculated one from the Materials Project"}, "values": {"refractive_index_at_long_wavelengths": 2.15, "electronic_permittivity": 4.62, "refractive_index_at_589_nm": 2.22, "refractive_index_at_589_nm_by_polarisation": {"along b": 2.13, "at 4° from c": 2.17, "nearly perpendicular to the bc plane": 2.37}, "birefringence_at_long_wavelengths": 0.216, "birefringence_at_589_nm": 0.243, "abbe_number": 21, "onset_of_direct_absorption_at_1_per_μm_eV": 4.16, "onset_above_band_gap_eV": 0.18, "onset_of_direct_absorption_at_10_per_μm_eV": 4.57, "direct_absorption_at_589_nm_per_μm": 0, "efficiency_of_an_ideal_solar_cell_0.5_μm_thick_by_direct_absorption_percent": 0.0}, "measured": ["Measured on BiVO4 (phase not stated): refractive index 2.45 (at 670 nm, mean index).", "Measured on BiVO4 (phase not stated): refractive index 2.45 (single crystal, at 670 nm, mean refractive index)."], "ground_state": {"method": "r²SCAN", "program": "dft", "energy_above_hull_meV_per_atom": 51, "magnetic_order": "none"}, "notes_on_the_results": {"notes": ["Every transition is moved up by 1.12 eV, which without the coupling would make the least direct gap 4.38 eV, as in HSE06. The coupling narrows r²SCAN's least direct gap by 0.27 eV, to 2.99 eV, which the shift makes 4.11 eV. It narrows r²SCAN's band gap by 0.30 eV, and the same change turns the 4.27 eV in HSE06 into 3.98 eV.", "Some polarisation reaches 1 per μm at 4.11 eV, and at 4.46 eV all of them do, a spread of 0.35 eV. The first polarisation lies perpendicular to the bc plane and the last along b, 90° apart.", "Up to 11 eV, the mean ε₂, smoothed by 0.1 eV, has peaks of 6.0 at 5.8 eV and 7.4 at 8.0 eV.", "Without the coupling, by the same functional and shift, absorption would reach 1 per μm at 4.44 eV, which is 0.17 eV above its band gap of 4.27 eV; the spread between polarisations would be 0.31 eV; the index at 589 nm would be 2.19; the Abbe number would be 23.2; a film's efficiency would be 0.0%.", "The remaining notes are on the crystal's structure and ground state.", "The crystal lies 51 meV per atom above another structure of this formula, one from the Materials Project in space group I4_1/a.", "Without spin–orbit coupling, a wide gap in r²SCAN of an oxide of Bi is typically within about 10% of the measured edge of absorption."]}, "run_times": {"this_property": ["r²SCAN single point (6 atoms, 100 k-points): 5 s on 4 vCPUs (AMD EPYC).", "HSE06 single point with band energies (6 atoms, 60 k-points, bands at 5 k-points): 8 s on 16 vCPUs (AMD EPYC).", "r²SCAN+SOC single point with band energies (6 atoms, 100 k-points, with a search for the band edges over many further k-points): 8 s on 16 vCPUs (AMD EPYC).", "r²SCAN+SOC single point with independent-particle optics (6 atoms, 150 k-points, 9,600-point k-mesh for the optics, 102 bands): 7.2 min on 16 vCPUs (AMD EPYC).", "r²SCAN single point with independent-particle optics (6 atoms, 150 k-points, 9,600-point k-mesh for the optics, 51 bands): 86 s on 16 vCPUs (AMD EPYC).", "r²SCAN single point with independent-particle optics (6 atoms, 180 k-points, 51 bands, k·p interpolation between the k-points): 28 s on 4 vCPUs (AMD EPYC).", "Together these used 2.4 vCPU-hours."]}}